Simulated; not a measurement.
{"formula": "Y2Mo3Ge4", "space_group": "P2_1/c", "property": "orbital make-up of the electronic states", "method": {"name": "r²SCAN, with Löwdin's projections of the states", "program": "our DFT code", "known_error": "In our tests on 61 crystals, our DFT code and VASP agreed within 0.05 eV on a centre and 1 point on a share nine times in ten, but another choice of orbitals often changes a share by 10 to 60% of itself, and typically moves a centre by 0.1 eV, or by 0.3 for an early metal's d and 0.7 for a metal's p."}, "notes": ["Our DFT code projects the states on free atoms' orbitals, made orthogonal by Löwdin's method, and our own script averages over energy, so counts and shares are approximate.", "A shell's centre is the mean energy of the middle 80% of its filled states, over all its element's atoms, and its marks are the means around their 10% and 90% points. Its count includes its share of the bonds, so a formally empty shell has one too.", "Energies are from the Fermi level, and states are counted down to −17 eV. A shell may have gaps between its marks, so its centre is a mean and needn't be a level. Weight in a distant band can pull a mark far out, and the centre too.", "Densities of states are of both spins, and are converged to about 5%, except beside narrow peaks and in dips. Those at the Fermi level are averaged over about 0.1 eV, so beside a steep edge they take in its tail.", "The rest of the states lies in shells that aren't named, such as most elements' outer s, or in no orbital, as between the atoms. Most metals' empty p shells aren't projected on, so their neighbours' counts and shares take in part of that weight.", "The d shell of Y is wide enough to take in part of the neighbours' states, so its weight in the filled states and at the Fermi level can be too high."], "caution": "The crystal's structure or ground state is in some doubt; see the notes after the results.", "structure": {"cell": {"a": 6.967, "b": 7.035, "c": 6.886, "beta": 109.26}, "sites": [["Y", "4e", 0.3087, 0.1723, 0.4423], ["Mo", "2a", 0, 0, 0], ["Mo", "4e", 0.2503, 0.6578, 0.2525], ["Ge", "4e", 0.0056, 0.6364, 0.8687], ["Ge", "4e", 0.408, 0.5475, 0.6406]], "relaxed_in": "r²SCAN", "starting_structure": "a calculated one from the Alexandria database"}, "values": {"filled_shells": {"Y 4d": {"electrons_per_atom": 2.3, "centre_eV": -2.91, "lower_mark_eV": -8.3, "upper_mark_eV": -0.9}, "Mo 4d": {"electrons_per_atom": 5.4, "centre_eV": -2.41, "lower_mark_eV": -5.6, "upper_mark_eV": -0.6}, "Ge 4s": {"electrons_per_atom": 1.3, "centre_eV": -9.45, "lower_mark_eV": -10.9, "upper_mark_eV": -6.7}, "Ge 4p": {"electrons_per_atom": 2.8, "centre_eV": -3.5, "lower_mark_eV": -5.9, "upper_mark_eV": -1.7}}, "states_at_the_fermi_level_per_eV_per_atom": 0.35, "mean_states_per_eV_per_atom_in_ranges_from_the_fermi_level": {"−1.5 to 0 eV": 0.52, "−0.3 to 0 eV": 0.47, "0 to 0.3 eV": 0.42, "0 to 1.5 eV": 0.58}, "shares_at_the_fermi_level_percent": {"Mo 4d": 73, "Y 4d": 12, "Ge 4p": 10, "Ge 4s": 1, "the rest": 4}, "states_at_the_fermi_level_per_eV_per_atom_of_its_element": {"Y 4d": 0.19, "Mo 4d": 0.77, "Ge 4s": 0.007, "Ge 4p": 0.081}}, "ground_state": {"method": "r²SCAN", "program": "our DFT code", "energy_above_hull_meV_per_atom": 12, "magnetic_order": "none"}, "notes_on_the_results": {"notes": ["Within 1.5 eV of the Fermi level the density of states, per eV and atom and averaged over about 0.1 eV, is highest (0.87) at the lower end of that range. Within 1.5 eV of the Fermi level it is lowest (0.21) at −0.55 eV.", "The remaining notes are on the crystal's structure and ground state.", "The crystal lies 12 meV per atom above another structure of this formula, one built by analogy with a form of Lu₂Mo₃Si₄, in space group Pnma."]}, "run_times": {"this_property": ["Our DFT code, r²SCAN single point with density of states (18 atoms, 180 k-points, 10×10×10 k-mesh for the density of states): 66 s on 16 vCPUs (AMD EPYC)."]}}